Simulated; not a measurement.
{"formula": "C4H8F4O2Te", "space_group": "C2/c", "property": "relaxed structure and formation energy", "method": {"name": "r²SCAN+rVV10", "program": "dft", "known_error": "On molecular and organic crystals with hydrogen in our tests, none with a Hubbard U, it put 14 formation energies 0.1 eV per atom below their measured enthalpies, and made volumes 5% too small, on average. Its competing phases and elements may have used any of our builds. Put on one zero, their energies agreed within 0.13 meV per atom in nine of ten, but about one magnetic run in fifty ended in another state."}, "notes": ["The values with spin–orbit coupling rest on a further run, with no atom moved. All the others leave it out.", "The hull is built from a list of measured and predicted phases of these elements, in the same method. Most of those were relaxed by a learned potential and then loosely by DFT, which in a few left the potential's cell as it was.", "The formation energy leaves out zero-point energy, which matters with so much hydrogen.", "The cohesive energy is relative to free atoms, and not to free molecules.", "An organic compound can lie far above the hull and still keep, since its bonds change only over high barriers.", "The groups are judged by their atoms' distances, and leave out bonds to metals.", "A label such as C1 counts that element's sites, in the structure's order.", "Our list of phases has no other structure of this formula, so none was compared.", "In a crystal of molecules, the gap in r²SCAN+rVV10 was typically 35 to 45% narrower than by G₀W₀ in our tests.", "With spin–orbit coupling a gap in r²SCAN+rVV10 is usually too narrow, so it needn't be nearer the real one than the gap without."], "values": {"formation_energy_eV_per_atom": -0.862, "energy_above_hull_meV_per_atom": 214, "cohesive_energy_eV_per_atom": 4.09, "band_gap_eV": 4.23, "gap_is_direct": false, "least_direct_gap_eV": 4.26, "density_g_per_cm3": 2.72, "volume_Å3_per_atom": 9.36, "magnetic_order": "none", "formation_energy_with_spin_orbit_eV_per_atom": -0.858, "band_gap_with_spin_orbit_eV": 4.12, "least_direct_gap_with_spin_orbit_eV": 4.14, "covalent_groups_of_non_metals_per_formula_unit": {"C4H8O2": 1, "TeF4": 1}, "dimensions_of_bonding": 0, "is_polar": false, "nearest_neighbours_Å": {"C–H": 1.09, "C–O": 1.44, "Te–F": 1.89}, "neighbours": {"C1 and C2": "2 H at 1.09 to 1.10 Å (110° apart), 1 O at 1.44 Å and 1 C at 1.51 Å (O–C–C 109 to 110°)", "H1, H2, H3 and H4": "1 C at 1.09 to 1.10 Å", "O": "2 C at 1.44 Å (110° apart)", "Te": "4 F (2 at 1.89 and 2 at 1.99 Å)", "F1 and F2": "1 Te at 1.89 to 1.99 Å"}, "lowest_mixture_of_other_formulas": [{"formula": "(H3O)(HF)F", "space_group": "P2_1/c", "share_of_atoms": 0.737, "formation_energy_eV_per_atom": -1.46, "structure_is_from": "the Materials Project"}, {"formula": "C", "share_of_atoms": 0.21}, {"formula": "Te", "share_of_atoms": 0.053}], "energy_above_that_mixture_meV_per_atom": 214}, "measured": ["Measured at 100 K: a = 15.342 Å, b = 6.977 Å, c = 8.106 Å and β = 119.17° (Shlykov et al., Dalton Transactions, 2010; COD 7024892). The relaxed volume is 6.2% smaller. In the measured cell, the relaxed fractional coordinates put every atom but H within 0.06 Å of its measured place, and every H within 0.23 Å. A measured place of H is often rough, above all where it was found with X-rays, which hardly see H and put it too near the atom that it is bonded to.", "Measured: volume 9.97 Å³/atom (100 K, diffraction)."], "structure": {"cell": {"a": 15.047, "b": 6.783, "c": 7.876, "beta": 117.8}, "sites": [["C", "8f", 0.1527, 0.1744, 0.4275], ["C", "8f", 0.2429, 0.072, 0.5831], ["H", "8f", 0.0863, 0.1492, 0.4467], ["H", "8f", 0.1386, 0.1228, 0.2856], ["H", "8f", 0.2329, 0.0873, 0.0706], ["H", "8f", 0.2439, 0.3807, 0.2741], ["O", "8f", 0.1698, 0.3838, 0.4393], ["Te", "4e", 0, 0.5769, 0.25], ["F", "8f", 0.0551, 0.3428, 0.0235], ["F", "8f", 0.0964, 0.2349, 0.7666]], "relaxed_in": "r²SCAN+rVV10", "before_relaxation": {"source": "a measured one from the Crystallography Open Database", "space_group": "C2/c", "cell": {"a": 15.342, "b": 6.977, "c": 8.106, "beta": 119.17}, "sites": [["C", "8f", 0.1528, 0.1796, 0.4268], ["C", "8f", 0.2422, 0.0793, 0.5836], ["H", "8f", 0.0942, 0.1548, 0.4396], ["H", "8f", 0.1405, 0.13, 0.3055], ["H", "8f", 0.2299, 0.0577, 0.0769], ["H", "8f", 0.2471, 0.3751, 0.2948], ["O", "8f", 0.1705, 0.3831, 0.4346], ["Te", "4e", 0, 0.5834, 0.25], ["F", "8f", 0.0537, 0.345, 0.0159], ["F", "8f", 0.0955, 0.2378, 0.7718]]}}, "notes_on_the_results": {"notes": ["DFT reaches this structure both by itself and after a learned potential has taken the relaxation's first steps. No distortion of lower symmetry was looked for, except any that an order of spins or orbitals brings, so the crystal may be unstable against one.", "Its volume ends 6% smaller than in the measured structure from which it began. The calculation leaves out thermal and zero-point expansion.", "The strongest bonds, judged by their lengths, form separate C₄H₈O₂ and TeF₄ groups, and the shortest contact between those is H–F at 2.38 Å. Between atoms other than H it is F–F at 2.62 Å.", "The formation energy is relative to graphite, H₂ molecules, O₂ molecules, trigonal Te and F₂ molecules.", "The relaxed crystal is itself among the listed phases, and the Materials Project or the COD lists a sample in its space group.", "No moments survive from a start with parallel spins.", "The band gap is indirect, from the zone-boundary point k = (1, 0, 0) to a point near k = (1.2, 0.2, −0.31). The least direct gap lies at the zone-boundary point k = (1, 0, 0). Here k is in the reciprocal axes of the conventional cell."]}, "run_times": {"relaxation_and_ground_state": ["The learned potential PET-MAD, first guess at the structure, which DFT may not use (38 atoms): 18 s on 4 vCPUs (AMD EPYC).", "r²SCAN+rVV10 single point, 2 runs (38 atoms, 30 k-points, spin-polarised): 8 to 9 s each on 16 vCPUs (AMD EPYC).", "r²SCAN+rVV10 single point (38 atoms, 16 k-points): 11 s on 4 vCPUs (AMD EPYC).", "r²SCAN+rVV10 relaxation, 4 runs (38 atoms): from 10 s (16 k-points, 7 steps) to 20 s (30 k-points, 12 steps) on 16 vCPUs (AMD EPYC), summing to 55 s.", "r²SCAN+rVV10 single point with band energies, 3 runs (38 atoms, 36 k-points): from 6 s (bands at 15 k-points) to 13 s (bands at 79 k-points) on 16 vCPUs (AMD EPYC), summing to 27 s.", "r²SCAN+rVV10+SOC single point with band energies, 2 runs (38 atoms, 16 k-points): 15 s (with a search for the band edges over many further k-points) and 16 s (bands at 12 k-points) on 16 vCPUs (AMD EPYC).", "Together these used 37 vCPU-minutes."]}}